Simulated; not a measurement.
{"formula": "Cu2V2O7", "space_group": "Fdd2", "property": "electric field gradients and quadrupole couplings", "method": {"name": "r²SCAN", "program": "dft", "known_error": "In our tests on 74 crystals, none a known magnet or with a U, 83 quadrupole couplings lay typically 10% from the measured ones, but small ones can be far off, and in four salts with nearly degenerate d orbitals Fe's Mössbauer splittings were mostly 1.6 to 3 times too large."}, "notes": ["The gradients are for atoms at rest. Vzz is the tensor's principal value of largest size. A coupling is the size of eQVzz/h, for the isotope's tabulated quadrupole moment Q (Stone, IAEA, INDC(NDS)-0833, 2021). A site's number counts its element's sites in the structure's order.", "The gradients are those of the magnetic state, whose order, uneven filling of the orbitals or slight distortion can give a site a gradient or an asymmetry that the structure's symmetry forbids. Where it makes a site's atoms differ, the largest is given. An NQR line leaves out the hyperfine field of that order, which would split it.", "The remaining notes are on the crystal's structure and ground state.", "A real form can lie above another if it is made at high pressure or temperature. DFT can also misrank two forms, as r²SCAN puts rutile above anatase, and hcp Co above bcc.", "r²SCAN can choose the wrong magnetic order, or give one to a crystal that really has none."], "caution": "The crystal's structure or ground state is in some doubt; see the notes after the results.", "structure": {"cell": {"a": 8.592, "b": 20.521, "c": 6.371}, "sites": [["Cu", "16b", 0.1185, 0.0851, 0], ["V", "16b", 0.0957, 0.3002, 0.7309], ["O", "8a", 0, 0, 0.3986], ["O", "16b", 0.0563, 0.248, 0.2714], ["O", "16b", 0.0586, 0.3563, 0.5279], ["O", "16b", 0.0988, 0.0883, 0.7035]], "relaxed_in": "r²SCAN", "starting_structure": "a measured one from the Crystallography Open Database"}, "values": {"sites": {"Cu": {"Vzz_1e21_V_per_m2": -13.4, "asymmetry": 0.39, "Vzz_axis": "at 80° to its shortest bond (to O)", "isotope": "63Cu", "quadrupole_coupling_size_MHz": 71.4, "highest_NQR_line_MHz": 36.6}, "V": {"Vzz_1e21_V_per_m2": 4.19, "asymmetry": 0.58, "isotope": "51V", "quadrupole_coupling_size_MHz": 5.26, "highest_NQR_line_MHz": 1.09}, "O1": {"Vzz_1e21_V_per_m2": 3.78, "asymmetry": 0.59, "isotope": "17O", "quadrupole_coupling_size_MHz": 2.34, "highest_NQR_line_MHz": 0.662}, "O2": {"Vzz_1e21_V_per_m2": 4.53, "asymmetry": 0.5, "isotope": "17O", "quadrupole_coupling_size_MHz": 2.81, "highest_NQR_line_MHz": 0.806}, "O3": {"Vzz_1e21_V_per_m2": -6.7, "asymmetry": 0.28, "isotope": "17O", "quadrupole_coupling_size_MHz": 4.15, "highest_NQR_line_MHz": 1.23}, "O4": {"Vzz_1e21_V_per_m2": 4.0, "asymmetry": 0.09, "isotope": "17O", "quadrupole_coupling_size_MHz": 2.48, "highest_NQR_line_MHz": 0.742}}}, "ground_state": {"method": "r²SCAN", "program": "dft", "energy_above_hull_meV_per_atom": 8, "magnetic_order": "antiferromagnetic"}, "notes_on_the_results": {"notes": ["By Löwdin's projections, Cu's d orbitals hold 9.23 electrons, and dxy + dx²−y² − (dxz + dyz)/2 − dz² is −0.61, with z along the axis of Vzz. These counts move charge from anions to cations, so they compare only between sites with like neighbours, and to about 0.03 electron. A positive imbalance makes Vzz more positive, but uneven p orbitals, which aren't counted, often outweigh it.", "The remaining notes are on the crystal's structure and ground state.", "The crystal lies 8 meV per atom above another structure of this formula, a measured one (COD 9009357) in space group C2/c.", "Without a U, the gap in r²SCAN of a compound with moments on an open d shell can be several times too narrow."]}, "run_times": {"this_property": ["r²SCAN single point with electric field gradients (22 atoms, 147 k-points, spin-polarised): 67 s on 16 vCPUs (Intel Xeon).", "r²SCAN single point (22 atoms, 147 k-points, spin-polarised): 89 s on 16 vCPUs (Intel Xeon).", "Together these used 42 vCPU-minutes."]}}